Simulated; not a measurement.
{"formula": "Fe2CoB2", "space_group": "Immm", "property": "electric field gradients and quadrupole couplings", "method": {"name": "r²SCAN", "program": "dft", "known_error": "In our tests on 74 crystals, none a known magnet or with a U, 83 quadrupole couplings lay typically 10% from the measured ones, but small ones can be far off, and in four salts with nearly degenerate d orbitals Fe's Mössbauer splittings were mostly 1.6 to 3 times too large."}, "notes": ["The gradients are for atoms at rest. Vzz is the tensor's principal value of largest size. A coupling is the size of eQVzz/h, for the isotope's tabulated quadrupole moment Q (Stone, IAEA, INDC(NDS)-0833, 2021).", "The gradients are those of the magnetic state, whose order, uneven filling of the orbitals or slight distortion can give a site a gradient or an asymmetry that the structure's symmetry forbids. Where it makes a site's atoms differ, the largest is given. An NQR line leaves out the hyperfine field of that order, which would split it.", "The remaining notes are on the crystal's structure and ground state.", "r²SCAN puts the magnetic metals Cr, Fe and Co too low in energy beside many of their compounds, so one that has been made can seem unstable, most of all where that element is among its competing phases.", "r²SCAN can give a metal moments that are too large, or that the real one lacks, and can choose the wrong order."], "caution": "Some of these results are doubtful; see the notes after them.", "structure": {"cell": {"a": 3.057, "b": 4.369, "c": 6.496}, "sites": [["Fe", "4i", 0, 0, 0.2984], ["Co", "2b", 0, 0.5, 0.5], ["B", "4g", 0, 0.2987, 0]], "relaxed_in": "r²SCAN", "starting_structure": "a calculated one from the Alexandria database"}, "values": {"sites": {"Fe": {"Vzz_1e21_V_per_m2": -1.04, "asymmetry": 0.57}, "Co": {"Vzz_1e21_V_per_m2": -2.44, "asymmetry": 0.13, "isotope": "59Co", "quadrupole_coupling_size_MHz": 24.8, "highest_NQR_line_MHz": 5.3}, "B": {"Vzz_1e21_V_per_m2": 0.43, "asymmetry": 0.39, "Vzz_axis": "along c", "isotope": "11B", "quadrupole_coupling_size_MHz": 0.426, "highest_NQR_line_MHz": 0.218}}}, "ground_state": {"method": "r²SCAN", "program": "dft", "energy_above_hull_meV_per_atom": 89, "magnetic_order": "ferromagnetic"}, "notes_on_the_results": {"notes": ["By Löwdin's projections, B's p orbital along the axis of Vzz holds 0.98 electrons, and the two across it 0.94 each on average. These counts move charge from anions to cations, so they compare only between sites with like neighbours, and to about 0.03 electron. In our tests an imbalance of under 0.2 electron followed the gradient poorly.", "At Fe and Co, a coarser mesh of k-points may change the gradient by up to a quarter, or by 0.04 × 10²¹ V/m² where it is small."]}, "run_times": {"this_property": ["r²SCAN single point with electric field gradients, 2 runs (5 atoms, spin-polarised): 29 s (4,608 k-points) and 63 s (9,600 k-points) on 16 vCPUs (AMD EPYC).", "r²SCAN single point (5 atoms, 2,048 k-points, spin-polarised): 66 s on 4 vCPUs (AMD EPYC).", "Together these used 29 vCPU-minutes."]}}